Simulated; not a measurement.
{"formula": "Ca4MgCu", "space_group": "F-43m", "property": "electric field gradients and quadrupole couplings", "method": {"name": "r²SCAN", "program": "dft", "known_error": "In our tests on 74 crystals, 83 quadrupole couplings of various elements lay typically 10% from the measured ones, and within 25% four times in five, though small ones can be far off."}, "notes": ["The gradients are for atoms at rest. Vzz is the tensor's principal value of largest size. A coupling is the size of eQVzz/h, for the isotope's tabulated quadrupole moment Q (Stone, IAEA, INDC(NDS)-0833, 2021). A site's number counts its element's sites in the structure's order."], "caution": "Some of these results are doubtful; see the notes after them.", "values": {"sites": {"Ca1": {"Vzz_1e21_V_per_m2": -0.04, "asymmetry": 0.0, "isotope": "43Ca", "quadrupole_coupling_size_MHz": 0.041, "highest_NQR_line_MHz": 0.009}, "Ca2": {"Vzz_1e21_V_per_m2": -0.55, "asymmetry": 0.63, "isotope": "43Ca", "quadrupole_coupling_size_MHz": 0.542, "highest_NQR_line_MHz": 0.111}, "Ca3": {"Vzz_1e21_V_per_m2": -1.65, "asymmetry": 0.05, "isotope": "43Ca", "quadrupole_coupling_size_MHz": 1.62, "highest_NQR_line_MHz": 0.348}, "Mg": {"Vzz_1e21_V_per_m2": -0.5, "asymmetry": 0.0, "isotope": "25Mg", "quadrupole_coupling_size_MHz": 2.4, "highest_NQR_line_MHz": 0.721}, "Cu": {"Vzz_1e21_V_per_m2": 2.82, "asymmetry": 0.0, "Vzz_axis": "along ⟨111⟩", "isotope": "63Cu", "quadrupole_coupling_size_MHz": 15.0, "highest_NQR_line_MHz": 7.49}}}, "structure": {"cell": {"a": 14.568}, "sites": [["Ca", "16e", 0.0965, 0.0965, 0.0965], ["Ca", "24f", 0.3097, 0, 0], ["Ca", "24g", 0.5572, 0.25, 0.25], ["Mg", "16e", 0.3274, 0.3274, 0.3274], ["Cu", "16e", 0.8906, 0.8906, 0.8906]], "relaxed_in": "r²SCAN", "starting_structure": "a calculated one from the Alexandria database"}, "ground_state": {"method": "r²SCAN", "program": "dft", "energy_above_hull_meV_per_atom": 14, "magnetic_order": "none"}, "notes_on_the_results": {"notes": ["Among the atoms of Cu, Vzz lies along 4 different directions.", "By Löwdin's projections, Cu's d orbitals hold 9.79 electrons, and dxy + dx²−y² − (dxz + dyz)/2 − dz² is 0.00, with z along the axis of Vzz. These counts move charge from anions to cations, so they compare only between sites with like neighbours, and to about 0.03 electron. A positive imbalance makes Vzz more positive, but uneven p orbitals, which aren't counted, often outweigh it.", "At Ca1, Ca2, Ca3 and Mg, a coarser mesh of k-points may change the gradient by up to a quarter, or by 0.04 × 10²¹ V/m² where it is small."]}, "run_times": {"this_property": ["r²SCAN single point with electric field gradients, 2 runs (24 atoms): 15 s (5×5×5 k-mesh) and 27 s (7×7×7 k-mesh) on 16 vCPUs (Intel Xeon).", "r²SCAN single point (24 atoms, 5×5×5 k-mesh): 35 s on 16 vCPUs (Intel Xeon).", "Together these used 21 vCPU-minutes."]}}